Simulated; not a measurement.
{"formula": "Ti2PdAu", "space_group": "P4/mmm", "property": "electric field gradients and quadrupole couplings", "method": {"name": "r²SCAN", "program": "our DFT code", "known_error": "These runs use our DFT code's usual PAW data, as the ground state did."}, "notes": ["The gradients are for atoms at rest. Vzz is the tensor's principal value of largest size. A coupling is the size of eQVzz/h, for the isotope's tabulated quadrupole moment Q (Stone, IAEA, INDC(NDS)-0833, 2021).", "Spin–orbit coupling is left out, which can move the gradients at and beside Au. In our tests it moved some heavy elements' by next to nothing, and Bi's in Bi₂Se₃ by over half.", "The gradients are those of the magnetic state, whose order, uneven filling of the orbitals or slight distortion can give a site a gradient or an asymmetry that the structure's symmetry forbids. Where it makes a site's atoms differ, the largest is given. An NQR line leaves out the hyperfine field of that order, which would split it.", "The remaining notes are on the crystal's structure and ground state.", "r²SCAN can give a metal moments that are too large, or that the real one lacks, and can choose the wrong order."], "caution": "Some of these results are doubtful; see the notes after them.", "structure": {"cell": {"a": 4.009, "c": 3.998}, "sites": [["Ti", "2e", 0, 0.5, 0.5], ["Pd", "1a", 0, 0, 0], ["Au", "1c", 0.5, 0.5, 0]], "relaxed_in": "r²SCAN", "starting_structure": "a calculated one from the Alexandria database"}, "values": {"sites": {"Ti": {"Vzz_1e21_V_per_m2": 1.17, "asymmetry": 0.27, "isotope": "49Ti", "quadrupole_coupling_size_MHz": 7.01, "highest_NQR_line_MHz": 1.49}, "Pd": {"Vzz_1e21_V_per_m2": -4.09, "asymmetry": 0.0, "isotope": "105Pd", "quadrupole_coupling_size_MHz": 65.3, "highest_NQR_line_MHz": 19.6}, "Au": {"Vzz_1e21_V_per_m2": -15.8, "asymmetry": 0.0, "Vzz_axis": "along c", "isotope": "197Au", "quadrupole_coupling_size_MHz": 208, "highest_NQR_line_MHz": 104}}}, "ground_state": {"method": "r²SCAN", "program": "our DFT code", "energy_above_hull_meV_per_atom": 45, "magnetic_order": "antiferromagnetic"}, "notes_on_the_results": {"notes": ["By Löwdin's projections in our DFT code, Au's d orbitals hold 9.54 electrons, and dxy + dx²−y² − (dxz + dyz)/2 − dz² is +0.03, with z along the axis of Vzz. These counts move charge from anions to cations, so they compare only between sites with like neighbours, and to about 0.03 electron. A positive imbalance makes Vzz more positive, but uneven p orbitals, which aren't counted, often outweigh it.", "The gradient at Pd is what is left of large parts that cancel. In our repeats of gradients over 0.3 × 10²¹ V/m² that passed our other checks, our DFT code's and VASP's sizes differed by over a quarter at 3 of 36 sites of Pd.", "The gradient at Au is less sure than the known error says. Those of linear gold(I) were 11 to 38% too small, and those of square-planar gold(III) up to 1.9 mm/s off, most of all where the measured one is near zero.", "At Ti and Pd, a coarser mesh of k-points may change the gradient by up to a quarter, or by 0.04 × 10²¹ V/m² where it is small."]}, "run_times": {"this_property": ["Our DFT code, r²SCAN single point with electric field gradients (8 atoms, 3,072 k-points, spin-polarised): 2.0 min on 16 vCPUs (Intel Xeon).", "Our DFT code, r²SCAN single point with electric field gradients on a coarser k-mesh as a check (8 atoms, 1,440 k-points, spin-polarised): 77 s on 4 vCPUs (Intel Xeon).", "Our DFT code, r²SCAN single point (8 atoms, 1,728 k-points, spin-polarised): 24 s on 16 vCPUs (AMD EPYC).", "Together these used 44 vCPU-minutes."]}}